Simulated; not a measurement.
{"material": "amorphous SiO₂/largely crystalline HfO₂ with an oxide layer of 75% Nb and 25% Ac", "family": "dipole layers between amorphous silica and largely crystalline hafnia", "design": {"dopant": "Ac", "codopant": "Nb", "share": 75}, "added_cations_1e14_per_cm2": {"Ac": 1.81, "Nb": 5.44}, "method": "Learned potentials made this structure. NEP89 quenched the two films, and PET-MAD relaxed them, and then, with every mass set to 25 u, melted the middle of the stack at 5000 K, held it at 3200 K for 4.5 ps, cooled it to 1400 K in 9 ps and then to 100 K, and relaxed it. r²SCAN at 500 eV (PAW, Γ point, dipole correction) then relaxed it for up to 12 steps, towards 0.12 eV/Å. Atoms tagged 0 stayed where the potentials put them, and those tagged 2 moved as one body. The undoped stacks' and crystalline oxides' values were calculated beforehand in the DFT code, with the same PAW files. A threshold shift is the vacuum step of a blank, which is the same stack with a layer of HfO₂, less this stack's.", "check_against_measurements": "This method missed its check: for six elements, differences between mean shifts were 0.32 V off, where 0.25 was allowed and predicting no change gives 0.44. That supports a large change's direction, and not its size. The other quantities are unchecked. No measured shift was compared for Ac. No measured shift was compared for Nb.", "limits": "There is no silicon channel, gate metal or fixed charge, and the layer was put at the interface by hand. The potentials have no explicit long-range electrostatics. PET-MAD's energies favour large dipoles more than r²SCAN's do, so it probably exaggerates differences between layers. The slab's free faces can set its gap. The melt's height is fixed by an assumed volume for each oxide, which the added thickness mostly repeats.", "note": "This is one small glass. Its step scatters from glass to glass by 0.6 to 1.2 V, depending on the layer, so only the mean of many is a prediction. A state's shares are as the DFT code divides it among the atoms, and another division would give other shares.", "zero_of_the_shifts": "The blank only adds HfO₂ to HfO₂, which should shift nothing, yet its vacuum step lies 0.26 ± 0.05 V from that of the stack with no layer, for an unknown cause. So the zero of these shifts is unsure by about that much, and those from the blank were mostly more negative than the measured ones. This layer's mean shift is negative from the blank and positive from the stack with no layer, so the calculation doesn't show which way it moves a threshold.", "threshold_shift_of_all_cells_V": {"mean": -0.181, "standard_error": 0.074, "cells": 128, "mean_from_the_stack_with_no_layer": 0.084}, "r2SCAN": {"vacuum_step_hafnia_less_silica_eV": 0.011, "slab_gap_eV": 2.848, "highest_filled_state_shares": {"Si": 0.0, "O": 0.96, "Hf": 0.04, "Ac": 0.0, "Nb": 0.0}, "lowest_empty_state_shares": {"Si": 0.01, "O": 0.32, "Hf": 0.05, "Ac": 0.01, "Nb": 0.62}, "threshold_shift_V": -1.491, "largest_force_left_eV_per_angstrom": 0.28, "dopants": {"Ac": {"effective_coordination_number": 5.71, "oxygen_bond_angstrom": 2.504, "share_of_its_oxygens_on_Si": 0.7, "share_of_its_oxygens_on_Hf": 0.0}, "Nb": {"effective_coordination_number": 4.45, "oxygen_bond_angstrom": 1.904, "share_of_its_oxygens_on_Si": 0.21, "share_of_its_oxygens_on_Hf": 0.62}}, "Si_O_Si_bridges": 43, "oxygens_on_one_Si": 10, "O_O_bonds": 0}, "structure_from_the_learned_potentials": {"cell_angstrom": [10.5, 10.5, 30.0], "elements": "Si O Si O O O O O O Si O O Si O O O Si O O O Si O O O Si O O O O O Si O Si Si Si Si Si Si O O O O O Si Si O O O Si O O Si O Si Si O O Si O Si O O O O Si O O O O O Si O O Hf O O O O O O O O Hf Hf O Hf O O Hf O O O O O O O O O Hf Hf Hf Hf Hf Hf Hf O Hf O O O O O Hf Hf Hf Hf O O O Hf O O O Hf O O O Hf O O O O O Hf Hf O O O O Hf O Hf O O O O O Ac Nb O O Nb O O Nb Nb O O O O O O O O Nb O O Ac Nb O", "tags": "00101001100001000111111100000101000011100011011011010110011001000110111021122122111211212121211222121211122111121121221122221122221212211212122111111111111111111111111111", "positions_angstrom": [[4.132, 8.754, 5.968], [2.688, 8.373, 5.266], [1.782, 9.238, 12.892], [7.721, 10.191, 6.329], [9.303, 6.748, 14.063], [3.812, 10.216, 6.576], [1.936, 1.716, 6.086], [2.083, 1.523, 11.014], [4.12, 10.459, 10.264], [5.612, 3.394, 6.68], [0.353, 2.418, 8.176], [10.269, 0.332, 6.682], [8.254, 7.881, 8.503], [9.115, 2.573, 10.374], [8.756, 3.938, 7.938], [3.432, 5.638, 8.386], [9.342, 2.672, 8.769], [1.262, 8.928, 17.397], [0.12, 5.586, 12.354], [4.15, 2.679, 10.269], [3.75, 8.95, 10.732], [5.981, 4.466, 10.712], [8.37, 10.41, 10.943], [1.518, 6.321, 10.061], [0.407, 1.832, 6.638], [3.043, 1.366, 8.356], [9.001, 9.326, 8.486], [4.945, 4.82, 6.256], [0.233, 7.231, 5.587], [1.12, 7.893, 13.481], [9.237, 6.753, 6.026], [3.677, 7.902, 9.548], [8.638, 3.799, 6.311], [2.546, 6.866, 9.011], [3.883, 5.871, 6.831], [1.753, 7.31, 6.113], [10.35, 7.093, 12.844], [7.987, 1.502, 11.093], [2.278, 8.996, 11.385], [9.83, 2.774, 5.81], [2.514, 5.866, 5.936], [5.71, 3.415, 8.284], [0.313, 2.746, 12.438], [4.486, 9.662, 14.523], [7.04, 8.724, 6.11], [6.138, 6.305, 12.62], [3.063, 9.656, 13.767], [8.46, 1.379, 8.292], [5.679, 3.126, 9.861], [0.795, 0.039, 12.843], [4.424, 7.41, 6.856], [8.338, 8.811, 11.3], [5.634, 8.903, 5.306], [5.421, 4.912, 12.198], [1.334, 1.527, 12.51], [9.16, 6.843, 7.649], [8.917, 5.226, 5.598], [3.324, 1.312, 9.945], [7.912, 7.769, 10.085], [3.354, 1.25, 6.787], [6.888, 8.104, 7.631], [9.746, 8.193, 11.815], [7.098, 3.296, 6.014], [4.581, 2.198, 6.276], [8.854, 0.055, 7.442], [4.863, 8.478, 11.769], [6.607, 1.877, 10.295], [1.863, 7.658, 7.733], [5.296, 8.264, 14.28], [7.788, 3.277, 18.564], [5.922, 7.882, 12.812], [8.114, 7.74, 5.363], [9.198, 1.535, 24.68], [6.555, 1.827, 19.664], [8.217, 5.205, 21.01], [6.389, 1.532, 24.73], [9.199, 5.037, 24.677], [7.968, 8.501, 21.029], [1.459, 3.284, 22.918], [3.954, 8.533, 24.681], [4.812, 2.83, 15.401], [0.374, 6.548, 19.344], [1.433, 8.494, 19.498], [10.493, 10.282, 24.306], [0.057, 3.918, 18.082], [3.871, 3.207, 20.539], [3.949, 1.54, 24.676], [5.65, 6.485, 19.72], [7.826, 1.534, 23.207], [5.833, 3.832, 20.402], [3.99, 6.783, 22.721], [8.682, 4.73, 16.095], [9.205, 8.535, 24.68], [2.795, 1.534, 21.001], [2.909, 4.164, 18.73], [3.946, 5.037, 24.681], [6.388, 5.033, 24.731], [3.984, 3.29, 22.721], [4.123, 3.641, 17.195], [5.243, 6.784, 24.307], [6.618, 8.494, 19.323], [2.578, 5.035, 23.205], [7.005, 5.046, 19.416], [9.28, 6.867, 20.572], [3.943, 6.863, 20.611], [6.709, 3.284, 22.917], [10.496, 6.784, 24.302], [9.105, 1.35, 17.189], [3.842, 4.972, 12.249], [7.552, 2.446, 15.282], [8.111, 1.299, 20.878], [9.235, 3.283, 22.723], [1.5, 5.478, 18.01], [9.879, 10.069, 17.423], [7.826, 5.034, 23.206], [4.226, 10.419, 20.642], [9.238, 10.282, 22.723], [1.139, 5.034, 24.728], [0.272, 6.303, 16.558], [9.27, 10.162, 20.585], [1.139, 1.533, 24.734], [6.395, 8.535, 24.732], [6.712, 10.283, 22.915], [5.238, 3.284, 24.304], [5.181, 8.615, 20.769], [5.885, 4.856, 17.552], [6.714, 6.785, 22.92], [5.246, 10.282, 24.305], [1.462, 10.284, 22.918], [3.989, 10.281, 22.724], [4.814, 2.425, 18.615], [9.239, 6.785, 22.72], [0.302, 10.388, 19.24], [2.581, 8.535, 23.207], [2.575, 1.534, 23.207], [2.717, 8.567, 21.056], [3.096, 5.056, 21.113], [1.465, 6.786, 22.913], [2.323, 1.974, 13.766], [10.489, 3.283, 24.307], [2.964, 1.701, 16.911], [7.83, 8.534, 23.208], [1.146, 8.532, 24.73], [3.913, 5.804, 16.23], [5.628, 8.059, 17.591], [0.979, 0.545, 16.183], [5.288, 1.548, 21.14], [8.984, 3.913, 13.585], [5.553, 6.496, 16.634], [8.076, 6.825, 18.872], [4.048, 9.708, 16.083], [1.625, 2.353, 15.535], [10.356, 2.861, 15.352], [9.057, 8.554, 16.36], [9.075, 6.756, 15.941], [2.623, 10.307, 17.142], [2.776, 6.972, 18.895], [8.389, 9.64, 18.796], [6.134, 3.839, 13.209], [7.837, 1.92, 12.631], [7.077, 6.583, 15.571], [0.008, 8.509, 20.917], [3.049, 10.025, 18.916], [7.314, 8.632, 12.542], [6.102, 2.221, 14.288], [5.888, 10.458, 19.234], [5.416, 0.402, 14.066], [1.889, 4.405, 11.199], [9.129, 3.225, 17.184], [2.161, 3.987, 16.219]]}, "structure_after_r2SCAN": {"cell_angstrom": [10.5, 10.5, 30.0], "elements": "Si O Si O O O O O O Si O O Si O O O Si O O O Si O O O Si O O O O O Si O Si Si Si Si Si Si O O O O O Si Si O O O Si O O Si O Si Si O O Si O Si O O O O Si O O O O O Si O O Hf O O O O O O O O Hf Hf O Hf O O Hf O O O O O O O O O Hf Hf Hf Hf Hf Hf Hf O Hf O O O O O Hf Hf Hf Hf O O O Hf O O O Hf O O O Hf O O O O O Hf Hf O O O O Hf O Hf O O O O O Ac Nb O O Nb O O Nb Nb O O O O O O O O Nb O O Ac Nb O", "tags": "00101001100001000111111100000101000011100011011011010110011001000110111021122122111211212121211222121211122111121121221122221122221212211212122111111111111111111111111111", "positions_angstrom": [[4.132, 8.754, 5.968], [2.688, 8.373, 5.266], [1.914, 9.312, 13.009], [7.721, 10.191, 6.329], [9.36, 6.85, 14.275], [3.812, 10.216, 6.576], [1.936, 1.716, 6.086], [2.104, 1.58, 10.987], [4.107, 10.464, 10.296], [5.612, 3.394, 6.68], [0.353, 2.418, 8.176], [10.269, 0.332, 6.682], [8.254, 7.881, 8.503], [9.141, 2.599, 10.368], [8.756, 3.938, 7.938], [3.432, 5.638, 8.386], [9.342, 2.672, 8.769], [1.678, 8.973, 17.45], [0.309, 5.72, 12.59], [4.212, 2.679, 10.282], [3.786, 8.937, 10.751], [6.096, 4.436, 10.719], [8.532, 10.445, 10.92], [1.531, 6.287, 10.052], [0.407, 1.832, 6.638], [3.043, 1.366, 8.356], [9.001, 9.326, 8.486], [4.945, 4.82, 6.256], [0.233, 7.231, 5.587], [1.161, 8.066, 13.696], [9.237, 6.753, 6.026], [3.637, 7.945, 9.524], [8.638, 3.799, 6.311], [2.546, 6.866, 9.011], [3.883, 5.871, 6.831], [1.753, 7.31, 6.113], [10.419, 7.206, 13.07], [8.059, 1.513, 11.103], [2.363, 8.926, 11.511], [9.83, 2.774, 5.81], [2.514, 5.866, 5.936], [5.71, 3.415, 8.284], [0.392, 2.807, 12.449], [4.701, 9.681, 14.499], [7.04, 8.724, 6.11], [6.434, 6.354, 12.536], [3.248, 9.737, 13.796], [8.46, 1.379, 8.292], [5.743, 3.109, 9.872], [0.947, 0.122, 12.915], [4.424, 7.41, 6.856], [8.463, 8.85, 11.312], [5.634, 8.903, 5.306], [5.673, 4.944, 12.24], [1.432, 1.607, 12.516], [9.16, 6.843, 7.649], [8.917, 5.226, 5.598], [3.351, 1.336, 9.95], [8.018, 7.786, 10.105], [3.354, 1.25, 6.787], [6.888, 8.104, 7.631], [9.818, 8.204, 11.926], [7.098, 3.296, 6.014], [4.581, 2.198, 6.276], [8.854, 0.055, 7.442], [4.981, 8.405, 11.653], [6.666, 1.847, 10.292], [1.863, 7.658, 7.733], [5.436, 8.267, 14.192], [8.274, 3.355, 18.681], [6.059, 7.906, 12.734], [8.114, 7.74, 5.363], [9.695, 1.599, 24.72], [7.029, 1.939, 19.781], [8.619, 5.329, 21.021], [6.886, 1.597, 24.77], [9.696, 5.101, 24.717], [8.466, 8.555, 21.048], [1.956, 3.348, 22.958], [4.451, 8.598, 24.721], [5.104, 2.862, 15.408], [0.88, 6.643, 19.368], [1.898, 8.56, 19.556], [10.99, 10.346, 24.346], [0.55, 4.001, 18.042], [4.298, 3.274, 20.583], [4.446, 1.604, 24.716], [5.997, 6.565, 19.342], [8.324, 1.598, 23.247], [6.261, 3.961, 20.433], [4.487, 6.847, 22.761], [8.979, 4.753, 16.162], [9.702, 8.6, 24.72], [3.266, 1.568, 21.048], [3.285, 4.205, 18.773], [4.443, 5.101, 24.721], [6.885, 5.097, 24.771], [4.481, 3.355, 22.761], [4.52, 3.588, 17.285], [5.74, 6.848, 24.347], [7.104, 8.666, 19.311], [3.075, 5.099, 23.245], [7.459, 5.088, 19.399], [9.771, 6.937, 20.586], [4.437, 6.944, 20.641], [7.206, 3.348, 22.957], [10.993, 6.848, 24.342], [9.53, 1.442, 17.259], [4.103, 5.056, 12.397], [7.809, 2.417, 15.277], [8.577, 1.366, 20.954], [9.732, 3.347, 22.763], [2.079, 5.614, 17.924], [10.305, 10.168, 17.452], [8.323, 5.098, 23.246], [4.711, 10.496, 20.693], [9.735, 10.347, 22.763], [1.637, 5.099, 24.768], [0.501, 6.406, 16.679], [9.766, 10.243, 20.641], [1.636, 1.597, 24.774], [6.892, 8.6, 24.772], [7.21, 10.347, 22.954], [5.736, 3.348, 24.344], [5.698, 8.637, 20.779], [6.197, 4.75, 17.626], [7.211, 6.85, 22.96], [5.743, 10.346, 24.345], [1.959, 10.349, 22.958], [4.486, 10.345, 22.764], [5.188, 2.42, 18.736], [9.736, 6.85, 22.76], [0.769, 10.466, 19.274], [3.078, 8.599, 23.247], [3.072, 1.599, 23.247], [3.22, 8.612, 21.104], [3.59, 5.147, 21.144], [1.962, 6.85, 22.952], [2.506, 2.12, 13.68], [10.986, 3.347, 24.347], [3.305, 1.756, 16.958], [8.328, 8.598, 23.248], [1.643, 8.597, 24.77], [4.031, 6.033, 16.707], [5.992, 8.415, 17.678], [1.368, 0.6, 16.214], [5.747, 1.649, 21.225], [9.16, 4.033, 13.69], [5.741, 6.631, 17.18], [8.56, 6.88, 18.815], [4.345, 9.726, 16.08], [1.998, 2.422, 15.537], [10.733, 2.939, 15.403], [9.401, 8.687, 16.437], [9.274, 6.857, 16.213], [3.01, 10.362, 17.206], [3.27, 7.082, 18.973], [8.851, 9.767, 18.864], [6.422, 3.918, 13.263], [7.912, 1.915, 12.639], [7.231, 6.675, 16.061], [0.484, 8.584, 20.971], [3.515, 10.085, 18.964], [7.386, 8.772, 12.505], [6.374, 2.212, 14.266], [6.377, 10.586, 19.335], [5.617, 0.421, 14.041], [2.086, 4.52, 11.423], [9.592, 3.318, 17.234], [2.584, 4.046, 16.193]]}, "run_times": ["melt and quench of 2 cells with the learned potential PET-MAD, 64 runs (170 atoms): 3,037 to 6,193 s each on 4 vCPUs (AMD EPYC, Intel Xeon).", "r²SCAN relaxation, 128 runs (170 atoms): 350 to 2,711 s each on 16 vCPUs (AMD EPYC, Intel Xeon).", "HSE06 single point, 4 runs (170 atoms): 1,071 to 3,193 s each on 16 vCPUs (AMD EPYC, Intel Xeon)."]}